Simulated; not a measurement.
{"formula": "Sr2ZnSi", "space_group": "Amm2", "property": "plasma frequency and Fermi velocity", "method": {"name": "r²SCAN", "program": "The DFT code and BoltzTraP2 26.3.1", "known_error": "In our tests on 28 metals, its plasma frequencies missed the measured ones by 13% in the median and were mostly too high, most of all in the magnets Fe and FeSn, at 1.7 and 2.6 times the measured."}, "notes": ["BoltzTraP2 interpolated the bands from 288 irreducible k-points. The sums over the Fermi surface are at 300 K, without spin–orbit coupling. The plasma frequency is Drude's, unscreened. All electrons are taken to have one mean free path λ, which isn't calculated. Correlations that make electrons heavier are left out.", "These are the figures of the magnetic order that is given, and can change much with that order."], "caution": "The crystal's structure or ground state is in some doubt; see the notes after the results.", "structure": {"cell": {"a": 4.333, "b": 4.674, "c": 11.742}, "sites": [["Sr", "2a", 0, 0, 0], ["Sr", "2b", 0.5, 0, 0.2812], ["Zn", "2a", 0, 0, 0.6894], ["Si", "2b", 0.5, 0, 0.5775]], "relaxed_in": "r²SCAN", "starting_structure": "a calculated one from the Alexandria database"}, "values": {"plasma_frequency_eV": 1.95, "rms_fermi_velocity_1e5_m_per_s": 3.48, "resistivity_times_mean_free_path_1e-16_ohm_m2": 46.1, "lowest_plasma_frequency_eV": 1.89, "highest_plasma_frequency_eV": 2.03, "resistivity_times_mean_free_path_along_best_axis_1e-16_ohm_m2": 42.3, "resistivity_times_mean_free_path_along_worst_axis_1e-16_ohm_m2": 54.8, "spin_polarisation_of_current_percent": 26}, "ground_state": {"method": "r²SCAN", "program": "dft", "energy_above_hull_meV_per_atom": 46, "magnetic_order": "ferromagnetic", "kind_of_order_is_decided_in_this_method": false}, "notes_on_the_results": {"notes": ["The plasma frequency is 2.03 eV along c, 1.94 along a and 1.89 along b, with a root mean square of 1.95.", "The resistivity times λ is 42.3 × 10⁻¹⁶ Ω m² along c, 43.1 along a and 54.8 along b, with a harmonic mean of 46.1.", "The mean plasma frequency is 1.55 eV for the majority spin and 1.19 eV for the minority spin, which add in squares. In these sums the two spins have 0.22 and 0.13 states per eV and atom, with root-mean-square velocities of 3.49 and 3.46 × 10⁵ m/s. With one relaxation time, the current's spin polarisation is 26%, in favour of the majority spin.", "The remaining notes are on the crystal's structure and ground state.", "Another structure of this formula, one from Alexandria in space group P2_1/m, lies 17 meV per atom below the crystal.", "The magnetic order is undecided, since no order with opposed spins was tried. DFT often gives a metal weak moments that the real one lacks, so this one's may not be real."]}, "run_times": {"this_property": ["r²SCAN single point with band energies, 3 runs (4 atoms, 1,760 k-points, spin-polarised): from 34 s (bands at 115 k-points) to 45 s (bands at 288 k-points) on 16 vCPUs (Intel Xeon), summing to 1.9 min.", "BoltzTraP2, band interpolation and Boltzmann transport, 2 runs (4 atoms): 3 s (6 bands, 115 irreducible k-points) and 3 s (5 bands, 288 irreducible k-points) on 4 vCPUs (AMD EPYC).", "Together these used 31 vCPU-minutes."]}}